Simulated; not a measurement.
{"film": "amorphous InGaZnO₄", "guest": "Fe", "charge": "+3", "method": "Plane-wave PAW DFT in our DFT code, at Γ, in fixed periodic cells with one added atom of the guest. Many starts were proposed by a learned potential, and r²SCAN found every structure here, with a cutoff of 330 eV, coarse grids and a held total spin. Energies are single points at those structures, with a free spin and the program's search for lower electronic states, in r²SCAN, r²SCAN+rVV10 and PBEsol at 570 eV, and in HSE06 and DD-PBE0 at 510 eV. (The cutoffs are smooth, and the program's warnings quote their upper ends, 10% higher.) Another method may prefer another site, spin or path than r²SCAN's. DD-PBE0 is PBE0 with 1/ε∞ of exact exchange, here 0.25. A full shell with a wide gap was tested for a magnetic state only in r²SCAN. There is no spin–orbit coupling, and no thermal or zero-point term. A cell's highest filled and lowest empty Kohn–Sham levels are given where they lie at the guest, shifted for its images, which can put them outside the gap.", "cells": "The film is modelled by 6 periodic cells, with no surface, which were chosen from 8 for a low energy and a wide gap. First the learned potential PET-MAD-S 1.6 quenched them from the melt at a median rate of about 60 K/ps, with springs to keep hot anions from pairing. r²SCAN, in an earlier build of our DFT code, then aged each by keeping whichever of over 100 local disturbances lowered it, and r²SCAN+rVV10 relaxed it to zero stress. This record uses 3 of them.", "check_against_measurements": "This film and charge haven't been checked. In the method's main check, which it missed, singly charged ions' barriers in SiO₂ and As₂Se₃ were about a quarter too low. Six looser comparisons were from 56% too low to 31% too high, and four disputed or doubtful measurements were missed by factors of 2 to 9.", "known_errors": "Cells' barriers scatter by a median 21% of their mean. A missed chain leaves a barrier too high, and a missed site too low. Searched twice as hard from another seed, 11 barriers under 2.8 eV moved by a mean of 7% (37% at worst). Higher ones are usually too high: 11 moved by a mean of 12% (39% at worst), mostly downwards. The RPA, at r²SCAN's structures, differed from 113 full shells' barriers by a mean of 4%, and VASP's r²SCAN from 14 barriers by 1%. In cells four times as large, 9 barriers at charge +1 moved by a mean of 1.4%, and 3 other saddles weren't found again. Real films have rarer and deeper traps, and other defects, than a few small cells do.", "film_alone": {"atoms_in_a_cell": {"Ga": 15, "In": 15, "O": 60, "Zn": 15}, "density_g_per_cm3": 6.12, "r²SCAN_permittivity_at_Γ_as_a_median_of_three_cells": {"static": 12.6, "optical": 3.97}, "gap_at_Γ_eV": {"r²SCAN": 1.51, "r²SCAN+rVV10": 1.47, "PBEsol": 0.96, "HSE06": 2.66, "DD-PBE0": 3.38}}, "definitions": "A cell's barrier is the highest top on the lowest chain of hops found that takes the guest from its lowest site to a site at least 10 Å away, and counts from the lowest site. The search, in r²SCAN, pulled the guest from the low sites in many directions, ran elastic bands between some of them, converged the saddles that mattered, and relaxed to both sides of each. The other methods were run only at the first site and r²SCAN's one or two highest tops, so they can miss their own highest. It's that atom's own barrier, with no field and no other defect. The charge is the whole cell's, and the barrier has no correction for its images. The film's strain energy is that of its atoms as they stand, with the guest taken away, over the untouched film. Its lasting change compares the last site with the first, each emptied and relaxed. Two of the film's atoms count as bonded up to 0.33 Å over their covalent radii's sum, unless both are Si, Ge, B or P and they share two or more N, O or C neighbours. A bond is listed as broken or made only if their distance also changes by over 0.5 Å, and a metal's contacts with metals, Si or Ge aren't listed.", "this_charge's_mean_energy_over_the_stablest_at_mid-gap_eV": {"r²SCAN": 0.0, "HSE06": 0.0}, "mean_barrier_eV": {"r²SCAN": 2.43, "r²SCAN+rVV10": 2.44, "PBEsol": 2.15, "HSE06": 2.5, "DD-PBE0": 2.51}, "methods_spread_percent_of_r²SCAN's": 15, "methods_agree_on_the_cells'_order": true, "rates": {"about": "log₁₀ of the rate a second of such a move, from each method's mean barrier, with an assumed prefactor of 10¹³ a second, no field, and the film and the charge unchanged. An error of 0.2 eV is 1.5 powers of ten at 400 °C.", "100 °C": {"r²SCAN": -19.8, "r²SCAN+rVV10": -20.0, "PBEsol": -16.0, "HSE06": -20.8, "DD-PBE0": -20.9, "r²SCAN's_slowest_and_fastest_cells": [-22.8, -15.9]}, "400 °C": {"r²SCAN": -5.2, "r²SCAN+rVV10": -5.3, "PBEsol": -3.1, "HSE06": -5.7, "DD-PBE0": -5.8, "r²SCAN's_slowest_and_fastest_cells": [-6.8, -3.0]}}, "by_cell": {"cell 1": {"search": "6 paths that a learned potential proposed, 1650 pulls and 175 bands met 321 sites and 89 converged saddles, in 44,478 force calls, of which the last 7,680 gained little or nothing. It had gone on from a lower site that was found after it first ended.", "barrier_eV": {"r²SCAN": 2.14, "r²SCAN+rVV10": 2.12, "PBEsol": 1.98, "HSE06": 2.33, "DD-PBE0": 2.34}, "r²SCAN": {"lowest_site": {"film's_bonds_changed": {"broken": {"Ga–O": 2, "Zn–O": 5}, "made": {"Ga–O": 3, "Zn–O": 3}}, "neighbours_Å": "O 1.96, O 2.02, O 2.02, O 2.04, O 2.09, O 2.40", "guest's_Bader_charge_e": 1.89, "cell's_moment_μB": 5.0, "guest's_Hirshfeld_moment_μB": 4.14, "highest_filled_level": {"over_the_film's_valence_edge_eV": -0.48, "share_on_the_guest": 0.27}, "film's_strain_energy_eV": 5.53, "atoms_within_3.6_Å_of_the_guest_xyz": "O -1.08 1.45 0.75; O 0.77 -1.38 -1.26; O -1.24 -1.49 0.58; O 1.56 1.09 -0.73; O -1.34 0.18 -1.59; O 1.23 0.44 2.02; Ga -0.43 -1.12 -2.87; In -2.91 -1.12 -0.82; In -0.33 -3.22 -0.48; Zn 1.15 3.02 -0.51; Ga -1.41 1.83 -2.34; In -0.08 2.24 2.42; Zn 3.28 0.39 -0.09; Ga 0.55 -0.73 3.32; Ga -2.77 2.12 0.44; O 3.21 -1.49 0.30; O -1.58 -2.43 -2.07; O 0.49 0.46 -3.50"}, "highest_top": {"distance_from_the_lowest_site_Å": 4.5, "film's_bonds_changed_since_then": {"broken": {"Ga–O": 1, "In–O": 1, "Zn–O": 5}, "made": {"Ga–O": 2, "In–O": 1, "Zn–O": 5}}, "neighbours_Å": "O 1.83, O 1.91, O 1.93, O 2.27, O 2.41", "guest's_Bader_charge_e": 1.74, "cell's_moment_μB": 5.0, "guest's_Hirshfeld_moment_μB": 4.02, "film's_strain_energy_eV": 5.2, "atoms_within_3.6_Å_of_the_guest_xyz": "O 0.03 0.18 -1.83; O -1.00 -1.56 0.44; O 0.01 1.33 1.40; O 2.24 0.26 -0.25; O -2.17 1.06 -0.04; Ga -1.82 0.90 1.97; Ga 1.79 1.28 -1.81; In -2.19 0.41 -2.15; O -0.79 -0.50 2.95; In 1.28 0.20 2.85; O 1.00 2.81 -1.09; Ga -1.96 -2.35 -1.04; Zn 0.33 -1.74 -2.86; Ga -1.28 -2.19 2.22; In -0.10 3.37 0.69"}, "hops": [{"top_eV": 2.13, "neighbours_at_the_top_Å": "O 1.92, O 1.97, O 2.05, O 2.10, O 2.11, O 2.24", "next_site_eV": 0.6, "neighbours_there_Å": "O 1.85, O 1.89, O 1.91, O 1.91", "guest_moves_Å": 3.2, "film's_largest_move_Å": 3.4, "lesser_sites_passed": 6}, {"top_eV": 2.14, "neighbours_at_the_top_Å": "O 1.83, O 1.91, O 1.93, O 2.27, O 2.41", "next_site_eV": 1.19, "neighbours_there_Å": "O 1.81, O 1.92, O 1.95, O 2.05", "guest_moves_Å": 3.9, "film's_largest_move_Å": 2.2, "lesser_sites_passed": 5}, {"top_eV": 2.08, "neighbours_at_the_top_Å": "O 1.76, O 1.86, O 1.91", "next_site_eV": 1.46, "neighbours_there_Å": "O 1.82, O 1.94, O 1.98, O 2.12, O 2.30", "guest_moves_Å": 1.6, "film's_largest_move_Å": 0.6}, {"top_eV": 1.99, "neighbours_at_the_top_Å": "O 1.80, O 1.99, O 2.00, O 2.02", "next_site_eV": 0.68, "neighbours_there_Å": "O 1.87, O 1.90, O 1.91, O 1.94", "guest_moves_Å": 2.2, "film's_largest_move_Å": 2.4, "lesser_sites_passed": 10}, {"top_eV": 1.99, "neighbours_at_the_top_Å": "O 1.89, O 1.94, O 1.97, O 2.00, O 2.54", "next_site_eV": 1.01, "neighbours_there_Å": "O 1.91, O 1.94, O 1.96, O 2.05, O 2.09", "guest_moves_Å": 2.7, "film's_largest_move_Å": 2.3, "lesser_sites_passed": 3}, {"top_eV": 1.91, "neighbours_at_the_top_Å": "O 1.83, O 1.85, O 1.99, O 2.01", "next_site_eV": 1.54, "neighbours_there_Å": "O 1.82, O 1.88, O 1.92, O 1.93, O 2.57", "guest_moves_Å": 2.3, "film's_largest_move_Å": 0.6}], "film's_bonds_changed_at_the_end": {"broken": {"Ga–O": 4, "In–O": 3, "Zn–O": 5}, "made": {"Ga–O": 3, "In–O": 2, "Zn–O": 5}}, "lasting_change_in_the_film_eV": 0.18}}, "cell 2": {"search": "25 paths that a learned potential proposed, 549 pulls and 15 bands met 300 sites and 93 converged saddles, in 24,383 force calls, of which the last 4,039 gained little or nothing. It had gone on from a lower site that was found after it first ended.", "barrier_eV": {"r²SCAN": 2.51, "r²SCAN+rVV10": 2.55, "PBEsol": 2.17, "HSE06": 2.34, "DD-PBE0": 2.35}, "r²SCAN": {"lowest_site": {"film's_bonds_changed": {"broken": {"Ga–O": 6, "In–O": 9, "Zn–O": 8}, "made": {"Ga–O": 6, "In–O": 12, "Zn–O": 8}}, "neighbours_Å": "O 1.93, O 1.96, O 2.02, O 2.02, O 2.09", "guest's_Bader_charge_e": 1.86, "cell's_moment_μB": 5.0, "guest's_Hirshfeld_moment_μB": 4.11, "film's_strain_energy_eV": 4.42, "atoms_within_3.6_Å_of_the_guest_xyz": "O -0.41 1.61 -0.97; O 1.30 -1.33 -0.63; O 1.25 0.89 1.31; O -1.74 0.28 1.00; O -1.31 -1.09 -1.22; O 0.11 -1.80 1.94; Ga -2.52 -1.20 0.19; Zn 0.05 -2.40 -1.84; O 2.30 1.78 -1.20; Zn 1.63 -2.53 0.95; Ga -2.02 2.43 -0.29; Zn -1.62 0.14 -2.79; Ga 2.86 1.42 0.50; Ga 0.86 2.91 -1.29; Zn 0.39 2.68 1.91; In 1.18 -0.37 3.10; Zn 3.06 -0.96 -1.35; Ga -1.95 1.17 2.64; O -1.52 2.75 1.54"}, "highest_top": {"distance_from_the_lowest_site_Å": 9.2, "film's_bonds_changed_since_then": {"broken": {"Ga–O": 6, "In–O": 12, "Zn–O": 9}, "made": {"Ga–O": 6, "In–O": 9, "Zn–O": 11}}, "neighbours_Å": "O 1.85, O 1.86, O 1.89, O 2.05, O 2.44", "guest's_Bader_charge_e": 1.76, "cell's_moment_μB": 5.0, "guest's_Hirshfeld_moment_μB": 4.01, "film's_strain_energy_eV": 6.32, "atoms_within_3.6_Å_of_the_guest_xyz": "O -0.10 -0.60 1.75; O 0.30 -0.66 -1.71; O 0.30 1.84 -0.33; O -1.98 0.54 -0.10; O 2.19 -1.01 0.35; In -1.04 0.76 -2.50; Zn 1.33 0.86 2.43; Zn -2.70 -1.21 0.15; O -1.60 -2.44 -0.96; Ga 2.07 2.27 -0.26; In 1.80 -2.26 -1.15; Ga 0.16 -2.32 2.29; In -1.22 3.30 -0.16; Ga -1.40 -0.20 3.24; O 2.58 1.96 1.44"}, "hops": [{"top_eV": 1.4, "neighbours_at_the_top_Å": "O 1.92, O 1.93, O 1.98, O 2.03, O 2.18", "next_site_eV": 0.41, "neighbours_there_Å": "O 1.91, O 1.92, O 2.06, O 2.08, O 2.17, O 2.55", "guest_moves_Å": 1.3, "film's_largest_move_Å": 1.6, "lesser_sites_passed": 7}, {"top_eV": 2.21, "neighbours_at_the_top_Å": "O 1.85, O 1.95, O 1.98, O 2.10, O 2.29", "next_site_eV": 1.38, "neighbours_there_Å": "O 1.89, O 1.99, O 2.01, O 2.01, O 2.21, Zn 2.65", "guest_moves_Å": 1.7, "film's_largest_move_Å": 4.0}, {"top_eV": 2.32, "neighbours_at_the_top_Å": "O 1.80, O 1.94, O 1.96, O 1.96", "next_site_eV": 1.25, "neighbours_there_Å": "O 1.82, O 1.84, O 1.95, O 2.00, Zn 2.87", "guest_moves_Å": 0.8, "film's_largest_move_Å": 2.0, "lesser_sites_passed": 2}, {"top_eV": 2.4, "neighbours_at_the_top_Å": "O 1.79, O 1.85, O 1.91, O 2.22", "next_site_eV": 0.65, "neighbours_there_Å": "O 1.88, O 1.92, O 1.97, O 2.00, O 2.16", "guest_moves_Å": 4.5, "film's_largest_move_Å": 2.4, "lesser_sites_passed": 9}, {"top_eV": 2.35, "top_is": "the highest point of a pull or a band, as no saddle converged", "neighbours_at_the_top_Å": "O 1.89, O 1.94, O 1.95, O 2.02, O 2.02", "next_site_eV": 0.68, "neighbours_there_Å": "O 1.86, O 1.92, O 1.96, O 2.08, O 2.20", "guest_moves_Å": 1.8, "film's_largest_move_Å": 1.4, "lesser_sites_passed": 5}, {"top_eV": 2.51, "neighbours_at_the_top_Å": "O 1.85, O 1.86, O 1.89, O 2.05, O 2.44", "next_site_eV": 1.82, "neighbours_there_Å": "O 1.96, O 1.97, O 2.02, O 2.06, O 2.08, O 2.19", "guest_moves_Å": 3.2, "film's_largest_move_Å": 1.9, "lesser_sites_passed": 4}], "film's_bonds_changed_at_the_end": {"broken": {"Ga–O": 8, "In–O": 9, "Zn–O": 11}, "made": {"Ga–O": 6, "In–O": 8, "Zn–O": 12}}, "lasting_change_in_the_film_eV": 0.03}}, "cell 3": {"search": "25 paths that a learned potential proposed, 391 pulls and 16 bands met 281 sites and 91 converged saddles, in 21,911 force calls, of which the last 4,723 gained little or nothing. It had gone on from a lower site that was found after it first ended.", "barrier_eV": {"r²SCAN": 2.65, "r²SCAN+rVV10": 2.63, "PBEsol": 2.31, "HSE06": 2.84, "DD-PBE0": 2.84}, "r²SCAN": {"lowest_site": {"film's_bonds_changed": {"broken": {"Ga–O": 6, "In–O": 5, "Zn–O": 5}, "made": {"Ga–O": 2, "In–O": 4, "Zn–O": 6}}, "neighbours_Å": "O 1.91, O 2.00, O 2.01, O 2.01, O 2.04", "guest's_Bader_charge_e": 1.82, "cell's_moment_μB": 5.0, "guest's_Hirshfeld_moment_μB": 4.08, "highest_filled_level": {"over_the_film's_valence_edge_eV": -0.65, "share_on_the_guest": 0.28}, "film's_strain_energy_eV": 4.51, "atoms_within_3.6_Å_of_the_guest_xyz": "O -0.97 1.38 0.90; O 1.62 0.41 1.10; O 0.34 1.17 -1.59; O -0.25 -1.52 1.29; O -1.43 -0.90 -1.14; Zn -1.09 2.26 -0.81; O 1.00 -2.10 -1.43; Zn 0.78 2.16 1.66; In -0.76 -2.89 -0.36; In 1.47 -1.41 2.45; In -0.59 -0.54 -3.08; Zn -2.00 -1.43 2.27; Ga 3.31 -0.18 0.53"}, "highest_top": {"distance_from_the_lowest_site_Å": 6.2, "film's_bonds_changed_since_then": {"broken": {"Ga–O": 1, "In–O": 5, "Zn–O": 6}, "made": {"Ga–O": 3, "In–O": 2, "Zn–O": 6}}, "neighbours_Å": "O 1.80, O 1.86, O 1.87, O 2.51, Zn 2.52", "guest's_Bader_charge_e": 1.74, "cell's_moment_μB": 5.0, "guest's_Hirshfeld_moment_μB": 4.01, "film's_strain_energy_eV": 6.17, "atoms_within_3.6_Å_of_the_guest_xyz": "O 1.67 0.07 0.67; O -0.38 0.78 -1.65; O -1.01 -1.39 0.74; O -1.78 1.52 0.89; Zn -2.29 0.61 -0.83; O 0.75 -1.61 -2.04; Ga 1.28 1.47 -2.14; Ga 1.84 -0.94 2.15; O 1.62 2.51 -0.63; Ga -1.21 -1.34 2.58; Zn -0.76 -0.83 -3.08; O 0.41 -0.76 3.24; O -2.48 -0.91 -2.08; In 3.26 1.38 0.07; In -2.71 -2.25 -0.39"}, "hops": [{"top_eV": 2.13, "neighbours_at_the_top_Å": "O 1.81, O 1.84, O 1.86", "next_site_eV": 1.63, "neighbours_there_Å": "O 1.85, O 1.85, O 1.92, O 2.02", "guest_moves_Å": 2.0, "film's_largest_move_Å": 1.6}, {"top_eV": 2.24, "neighbours_at_the_top_Å": "O 1.81, O 1.83, O 1.92", "next_site_eV": 1.2, "neighbours_there_Å": "O 1.85, O 1.86, O 1.93, O 1.96", "guest_moves_Å": 1.9, "film's_largest_move_Å": 1.5, "lesser_sites_passed": 1}, {"top_eV": 1.44, "neighbours_at_the_top_Å": "O 1.87, O 1.89, O 1.96, O 2.07", "next_site_eV": 0.45, "neighbours_there_Å": "O 1.87, O 1.94, O 1.96, O 2.06, O 2.44", "guest_moves_Å": 2.2, "film's_largest_move_Å": 2.7, "lesser_sites_passed": 4}, {"top_eV": 1.53, "neighbours_at_the_top_Å": "O 1.84, O 1.86, O 1.89, O 1.94", "next_site_eV": 1.15, "neighbours_there_Å": "O 1.83, O 1.86, O 1.89, O 1.93", "guest_moves_Å": 1.4, "film's_largest_move_Å": 2.0, "lesser_sites_passed": 4}, {"top_eV": 2.65, "neighbours_at_the_top_Å": "O 1.80, O 1.86, O 1.87, O 2.51, Zn 2.52", "next_site_eV": 0.45, "neighbours_there_Å": "O 1.93, O 1.98, O 2.00, O 2.01, O 2.22, O 2.24", "guest_moves_Å": 2.9, "film's_largest_move_Å": 2.6, "lesser_sites_passed": 2}, {"top_eV": 1.15, "neighbours_at_the_top_Å": "O 1.79, O 1.85, O 1.95", "next_site_eV": 0.76, "neighbours_there_Å": "O 1.84, O 2.04, O 2.04, O 2.07, O 2.07", "guest_moves_Å": 2.2, "film's_largest_move_Å": 2.1, "lesser_sites_passed": 4}], "film's_bonds_changed_at_the_end": {"broken": {"In–O": 5, "Zn–O": 5}, "made": {"In–O": 6, "Zn–O": 3}}, "lasting_change_in_the_film_eV": 0.72}}}, "doubts": ["Some of these results are doubtful; see the notes after them."], "notes_on_the_results": {"doubts": ["In cell 3 the guest leaves the film damaged, so a lower way probably exists, which may be a collective one."]}, "run_times": ["further relaxations at one charge, in r²SCAN at the searches' cutoff, in our DFT code, 3 runs (106 atoms): 149 to 193 s each on one H100.", "a stretch of the search for hops, in r²SCAN at the searches' cutoff, in our DFT code, 14 runs (106 atoms): 623 to 3,157 s each on one H100.", "relaxations of the film with the guest taken out, in r²SCAN at the searches' cutoff, in our DFT code, 6 runs (105 atoms): 159 to 612 s each on 4 vCPUs (AMD EPYC 9755).", "single points in r²SCAN, with the search for lower states, in our DFT code, 15 runs (105 to 106 atoms): 107 to 1,044 s each on 8 vCPUs (AMD EPYC 9755).", "searches for saddles and their ends with a learned potential, and not DFT, 10 runs (106 atoms): 225 to 479 s each on one shared H100.", "saddles from proposed paths, in r²SCAN at the searches' cutoff, in our DFT code, 5 runs (106 atoms): 283 to 451 s each on one H100.", "bands that could complete a lower chain, in r²SCAN at the searches' cutoff, in our DFT code, 4 runs (106 atoms): 44 to 65 s each on one H100.", "single points in r²SCAN, then r²SCAN+rVV10, then PBEsol, with the search for lower states, in our DFT code, 8 runs (106 atoms): 263 to 452 s each on 8 vCPUs (AMD EPYC 9755).", "single points in HSE06, then DD-PBE0, with the search for lower states, in our DFT code, 8 runs (106 atoms): 30 to 47 s each on one H100."]}